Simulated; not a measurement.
{"series": "CCCO*, on the clean faces of conductors", "what_changes": "the face", "about": "These values are gathered from the members' own records, and the series may have further members that aren't given here. A pair of members is compared in the methods that have both. The methods disagree on it if two put it in opposite orders, each by more than any stated margin, and it's otherwise too close to tell if one is within that margin. Signs are counted likewise. A percentage is null where the mean size is within the margin. Agreement between methods doesn't show that they're right.", "quantities": [{"quantity": "the energy of 3 CH4(g) + H2O(g) → CCCO* + 7 H2(g), in eV", "methods_and_checks": ["Plane-wave PAW DFT. rev-vdW-DF2 made the structures and vibrations, from starts that learned potentials proposed, and r²SCAN+rVV10, optB88-vdW and RPBE are single points on those structures. optB88-vdW is close kin to rev-vdW-DF2, so their agreement shows little, and RPBE has no dispersion, so it binds large fragments too weakly. A star marks what is adsorbed. Each fragment is alone in its cell on a clean face, where a film that grows is crowded and rough. Energies are electronic, with no zero-point energy unless they say so. Against 9 binding energies of H, O and small molecules on Ru, Rh and Ir, derived from measurements, the mean absolute error was 0.33 eV (29% of the mean size) in rev-vdW-DF2, 0.49 (43%) in r²SCAN+rVV10, 0.33 (29%) in optB88-vdW and 0.29 (25%) in RPBE. In rev-vdW-DF2, all of them were too strong. RPBE's error is mostly that of NH₃ and two alkanes, which it binds too weakly or not at all. In rev-vdW-DF2, 7 differences between them of over 0.2 eV (0.61 on average) were 25% off, and 100% had the right sign. So rev-vdW-DF2 missed our pass mark (0.2 eV and 25%, with differences under 50% off and 85% right in sign). Trends between faces are barely tested. No measured case had a halogen, a precursor or a large ligand, or was on Mo or a compound. No measured case had B, Si, P, a bare cluster or a C–C scission, and the error in an energy of formation grows with each atom."], "members": [{"member": "Cu(111)", "rev-vdW-DF2": 6.38, "r²SCAN+rVV10": 6.95, "optB88-vdW": 6.26, "RPBE": 7.01}, {"member": "Rh(100)", "rev-vdW-DF2": 4.16, "r²SCAN+rVV10": 4.53, "optB88-vdW": 4.18, "RPBE": 5.19}, {"member": "Rh(211)", "rev-vdW-DF2": 3.78, "r²SCAN+rVV10": 4.17, "optB88-vdW": 3.84, "RPBE": 4.82}, {"member": "Ru(10-15)", "rev-vdW-DF2": 3.52, "r²SCAN+rVV10": 3.98, "optB88-vdW": 3.57, "RPBE": 4.57}], "agreement": {"margin": 0.05, "all methods but RPBE": {"on_each_member's_sign": {"agree": 4, "disagree": 0}, "on_each_pair's_order": {"agree": 6, "disagree": 0}}, "all methods": {"on_each_member's_sign": {"agree": 4, "disagree": 0}, "on_each_pair's_order": {"agree": 6, "disagree": 0}}, "r²SCAN+rVV10 against rev-vdW-DF2": {"on_each_member's_sign": {"agree": 4, "disagree": 0}, "on_each_pair's_order": {"agree": 6, "disagree": 0}, "mean_difference": 0.448, "mean_absolute_difference_as_percent_of_the_mean_size": 10.0, "mean_absolute_difference_in_changes_between_members_as_percent_of_their_mean_size": 7.5}, "optB88-vdW against rev-vdW-DF2": {"on_each_member's_sign": {"agree": 4, "disagree": 0}, "on_each_pair's_order": {"agree": 6, "disagree": 0}, "mean_difference": 0.0025, "mean_absolute_difference_as_percent_of_the_mean_size": 1.4, "mean_absolute_difference_in_changes_between_members_as_percent_of_their_mean_size": 6.4}, "RPBE against rev-vdW-DF2": {"on_each_member's_sign": {"agree": 4, "disagree": 0}, "on_each_pair's_order": {"agree": 6, "disagree": 0}, "mean_difference": 0.938, "mean_absolute_difference_as_percent_of_the_mean_size": 21.0, "mean_absolute_difference_in_changes_between_members_as_percent_of_their_mean_size": 14.2}}}]}